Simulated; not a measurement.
{"formula": "Rb3Tl4Cl8", "space_group": "C2/m", "property": "electric field gradients and quadrupole couplings", "method": {"name": "r²SCAN+rVV10", "program": "dft", "known_error": "In our tests on 74 crystals, none a known magnet or with a U, 83 quadrupole couplings lay typically 10% from the measured ones, but small ones can be far off, and in four salts with nearly degenerate d orbitals Fe's Mössbauer splittings were mostly 1.6 to 3 times too large."}, "notes": ["The gradients are for atoms at rest. Vzz is the tensor's principal value of largest size. A coupling is the size of eQVzz/h, for the isotope's tabulated quadrupole moment Q (Stone, IAEA, INDC(NDS)-0833, 2021). A site's number counts its element's sites in the structure's order.", "Spin–orbit coupling is left out, which can move the gradients at and beside Tl. In our tests it moved some heavy elements' by next to nothing, and Bi's in Bi₂Se₃ by over half.", "We haven't compared a gradient at Tl1, Tl2 and Tl3 with measurement, so the known error doesn't cover it.", "The gradients are those of the magnetic state, whose order, uneven filling of the orbitals or slight distortion can give a site a gradient or an asymmetry that the structure's symmetry forbids. Where it makes a site's atoms differ, the largest is given. An NQR line leaves out the hyperfine field of that order, which would split it.", "The remaining notes are on the crystal's structure and ground state.", "r²SCAN+rVV10 can choose the wrong magnetic order, or give one to a crystal that really has none."], "caution": "Some of these results are doubtful; see the notes after them.", "structure": {"cell": {"a": 12.821, "b": 12.836, "c": 9.004, "beta": 134.54}, "sites": [["Rb", "2a", 0, 0, 0], ["Rb", "4f", 0.25, 0.25, 0.5], ["Tl", "2b", 0, 0.5, 0], ["Tl", "2d", 0, 0.5, 0.5], ["Tl", "4e", 0.25, 0.25, 0], ["Cl", "4g", 0, 0.2515, 0], ["Cl", "4h", 0, 0.2771, 0.5], ["Cl", "4i", 0.2776, 0, 0.0525], ["Cl", "4i", 0.2802, 0, 0.5038]], "relaxed_in": "r²SCAN+rVV10", "starting_structure": "a calculated one from the Alexandria database"}, "values": {"sites": {"Rb1": {"Vzz_1e21_V_per_m2": 2.21, "asymmetry": 0.7, "isotope": "87Rb", "quadrupole_coupling_size_MHz": 7.15, "highest_NQR_line_MHz": 3.85}, "Rb2": {"Vzz_1e21_V_per_m2": 2.21, "asymmetry": 0.83, "isotope": "87Rb", "quadrupole_coupling_size_MHz": 7.14, "highest_NQR_line_MHz": 3.96}, "Tl1": {"Vzz_1e21_V_per_m2": 4.56, "asymmetry": 0.51}, "Tl2": {"Vzz_1e21_V_per_m2": -2.14, "asymmetry": 0.74}, "Tl3": {"Vzz_1e21_V_per_m2": 4.97, "asymmetry": 0.36}, "Cl1": {"Vzz_1e21_V_per_m2": 2.33, "asymmetry": 0.93, "Vzz_axis": "along a (towards a neighbouring Tl)", "isotope": "35Cl", "quadrupole_coupling_size_MHz": 4.6, "highest_NQR_line_MHz": 2.61}, "Cl2": {"Vzz_1e21_V_per_m2": 5.64, "asymmetry": 0.74, "Vzz_axis": "along b (towards a neighbouring Tl)", "isotope": "35Cl", "quadrupole_coupling_size_MHz": 11.1, "highest_NQR_line_MHz": 6.06}, "Cl3": {"Vzz_1e21_V_per_m2": 4.86, "asymmetry": 0.44, "Vzz_axis": "towards a neighbouring Tl", "isotope": "35Cl", "quadrupole_coupling_size_MHz": 9.6, "highest_NQR_line_MHz": 4.95}, "Cl4": {"Vzz_1e21_V_per_m2": 6.7, "asymmetry": 0.3, "Vzz_axis": "along a (towards a neighbouring Tl)", "isotope": "35Cl", "quadrupole_coupling_size_MHz": 13.2, "highest_NQR_line_MHz": 6.72}}}, "ground_state": {"method": "r²SCAN+rVV10", "program": "dft", "energy_above_hull_meV_per_atom": 79, "magnetic_order": "antiferromagnetic"}, "notes_on_the_results": {"notes": ["By Löwdin's projections, Cl2's p orbital along the axis of Vzz holds 1.78 electrons, and the two across it 1.88 each on average; Cl3's p orbital along the axis of Vzz holds 1.77 electrons, and the two across it 1.86 each on average; Cl4's p orbital along the axis of Vzz holds 1.77 electrons, and the two across it 1.91 each on average. These counts move charge from anions to cations, so they compare only between sites with like neighbours, and to about 0.03 electron. In our tests an imbalance of under 0.2 electron followed the gradient poorly.", "Where the asymmetry is near 1, Vzz's sign and axis say little.", "The remaining notes are on the crystal's structure and ground state.", "The ground state's band edges weren't searched for again with spin–orbit coupling, so its gap with that may be too wide.", "In r²SCAN+rVV10, a gap as narrow as this crystal's is often half the real one, or less."]}, "run_times": {"this_property": ["r²SCAN+rVV10 single point with electric field gradients (30 atoms, 32 k-points, spin-polarised): 2.2 min on 16 vCPUs (Intel Xeon).", "r²SCAN+rVV10 single point (30 atoms, 32 k-points, spin-polarised): 3.2 min on 16 vCPUs (Intel Xeon).", "Together these used 86 vCPU-minutes."]}}